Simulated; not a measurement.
{"material": "amorphous Ta₀.₈Nd₀.₂O₂.₃ on 4H-SiC", "family": "amorphous insulators on GaN and silicon carbide", "design": {"channel": "4H-SiC", "host": "Ta", "guest": "Nd", "share": 0.2, "nitrogen": 0}, "what": "one periodic stack of amorphous Ta₀.₈Nd₀.₂O₂.₃ and 4H-SiC(0001), with two interfaces", "formula": "Nd6Ta24C120H24O81Si120", "method": "Quenched from the melt with the learned potential PET-MAD, and partly relaxed in r²SCAN (our DFT code) with the channel's inner planes held. The barriers use this stack's line-up, HSE06 edges for the channel, and dielectric-dependent PBE0 edges for the vibrating glass. The channel is two mirrored halves, whose backs are capped with hydrogen and face each other across a gap.", "check_against_measurements": {"summary": "Barriers for holes were compared with 18 photoemission values from three groups, mostly of simple oxides on GaN. A change of insulator within one group's values was 0.63 eV off, against 1.03 eV for predicting no change, but among the metal oxides alone it was hardly better than predicting no change. Barriers for electrons failed the same check (1.6 eV off, no better than no change), and oxynitrides, the interface's own dipole and the other properties are unchecked.", "properties": {"barrier for holes": {"bar": "missed, with an error in a change of 0.63 eV, where 0.5 was allowed and predicting no change gives 1.03", "least_change_taken_as_resolved": "0.65 eV"}}, "failed": {"barrier for electrons": "an error in a change of 1.63 eV, against a bar of 0.50 and 1.60 for predicting no change"}}, "known_limit": "Against 12 measured cases on GaN and SiC, ten of this method's conduction edges were within about 0.8 eV, as often high as low. MgO's was about 3 eV too low, and that of an oxide of Al and Ti 1.5 eV too high. So a change in the barrier for electrons between insulators was no better than predicting none. Where our DFT code holds a lanthanide's 4f shell in the core, it uses pslibrary's PAW files with an added f projector. That projector was set by agreement with VASP, so a repeat in VASP isn't wholly independent.", "caveats": ["The learned potential treated Nd as La. DFT has Nd with its 4f shell in the core, so the edges leave out any 4f levels.", "By our own rule, a cell is partly crystallised if its cations' strongest Bragg peak is over half a perfect crystal's. Glassy ones have 0.15 to 0.4 of it, and some lie between.", "The hybrid's gaps of these glasses can miss those of real films by about 2 eV either way. Silica's is 9.9 eV against a measured 8.9 (Afanas'ev and Stesmans, 2000), and MgO's barriers on GaN are 2.3 eV for holes and 0.1 for electrons, against a measured 1.2 and 2.8 (Supardan and colleagues, 2019)."], "quench_ps": 14.1, "partly_crystallised": false, "strongest_bragg_peak_of_the_cations": 0.192, "barriers_ev": {"electrons": 0.077, "holes": 2.419}, "r2scan_gap_at_one_k_point_ev": 2.199, "largest_force_left_ev_angstrom": 0.282, "structure_from_learned_potential": {"lattice_angstrom": [[9.228, 5.328, 0.0], [-9.228, 5.328, 0.0], [0.0, 0.0, 46.316]], "sites_fractional": [["Si", 0.0026, 0.498, 0.5913], ["Si", 0.1626, 0.8328, 0.5907], ["Si", 0.9909, 0.9983, 0.5933], ["Si", 0.1604, 0.3281, 0.5897], ["Si", 0.332, 0.6684, 0.5901], ["Si", 0.3303, 0.169, 0.5912], ["Si", 0.4923, 0.4958, 0.5936], ["Si", 0.6643, 0.8376, 0.5927], ["Si", 0.4998, 0.0013, 0.5891], ["Si", 0.6652, 0.3354, 0.5919], ["Si", 0.832, 0.6644, 0.5949], ["Si", 0.8332, 0.17, 0.592], ["C", 0.1653, 0.6682, 0.5775], ["C", 0.3305, 0.0006, 0.578], ["C", 0.1605, 0.1614, 0.5777], ["C", 0.3296, 0.4992, 0.5784], ["C", 0.4992, 0.8334, 0.5771], ["C", 0.4983, 0.335, 0.5781], ["C", 0.6632, 0.6658, 0.5812], ["C", 0.8297, 0.0013, 0.5782], ["C", 0.6665, 0.1687, 0.5781], ["C", 0.8346, 0.5012, 0.579], ["C", 0.9957, 0.8333, 0.5796], ["C", 0.9972, 0.3315, 0.5768], ["Si", 0.1661, 0.6668, 0.537], ["Si", 0.3325, 0.0002, 0.5371], ["Si", 0.1649, 0.165, 0.5372], ["Si", 0.3331, 0.4999, 0.5374], ["Si", 0.5004, 0.8333, 0.5368], ["Si", 0.4999, 0.3342, 0.5375], ["Si", 0.666, 0.6662, 0.5387], ["Si", 0.8329, 0.0004, 0.5376], ["Si", 0.6672, 0.1674, 0.5373], ["Si", 0.8336, 0.5006, 0.538], ["Si", 0.9988, 0.8333, 0.538], ["Si", 0.9991, 0.3327, 0.5368], ["C", 0.1667, 0.5, 0.5238], ["C", 0.3333, 0.8333, 0.5238], ["C", 0.1667, 1.0, 0.5238], ["C", 0.3333, 0.3333, 0.5238], ["C", 0.5, 0.6667, 0.5238], ["C", 0.5, 0.1667, 0.5238], ["C", 0.6667, 0.5, 0.5238], ["C", 0.8333, 0.8333, 0.5238], ["C", 0.6667, 1.0, 0.5238], ["C", 0.8333, 0.3333, 0.5238], ["C", 0.0, 0.6667, 0.5238], ["C", 0.0, 0.1667, 0.5238], ["Si", 0.1667, 0.5, 0.483], ["Si", 0.3333, 0.8333, 0.483], ["Si", 0.1667, 1.0, 0.483], ["Si", 0.3333, 0.3333, 0.483], ["Si", 0.5, 0.6667, 0.483], ["Si", 0.5, 0.1667, 0.483], ["Si", 0.6667, 0.5, 0.483], ["Si", 0.8333, 0.8333, 0.483], ["Si", 0.6667, 1.0, 0.483], ["Si", 0.8333, 0.3333, 0.483], ["Si", 0.0, 0.6667, 0.483], ["Si", 0.0, 0.1667, 0.483], ["C", 0.1667, 0.6667, 0.4693], ["C", 0.3333, 0.0, 0.4693], ["C", 0.1667, 0.1667, 0.4693], ["C", 0.3333, 0.5, 0.4693], ["C", 0.5, 0.8333, 0.4693], ["C", 0.5, 0.3333, 0.4693], ["C", 0.6667, 0.6667, 0.4693], ["C", 0.8333, 0.0, 0.4693], ["C", 0.6667, 0.1667, 0.4693], ["C", 0.8333, 0.5, 0.4693], ["C", 0.0, 0.8333, 0.4693], ["C", 0.0, 0.3333, 0.4693], ["Si", 0.1667, 0.6667, 0.4286], ["Si", 0.3333, 0.0, 0.4286], ["Si", 0.1667, 0.1667, 0.4286], ["Si", 0.3333, 0.5, 0.4286], ["Si", 0.5, 0.8333, 0.4286], ["Si", 0.5, 0.3333, 0.4286], ["Si", 0.6667, 0.6667, 0.4286], ["Si", 0.8333, 0.0, 0.4286], ["Si", 0.6667, 0.1667, 0.4286], ["Si", 0.8333, 0.5, 0.4286], ["Si", 0.0, 0.8333, 0.4286], ["Si", 0.0, 0.3333, 0.4286], ["C", 1.0, 0.5, 0.4151], ["C", 0.1667, 0.8333, 0.4151], ["C", 0.0, 0.0, 0.4151], ["C", 0.1667, 0.3333, 0.4151], ["C", 0.3333, 0.6667, 0.4151], ["C", 0.3333, 0.1667, 0.4151], ["C", 0.5, 0.5, 0.4151], ["C", 0.6667, 0.8333, 0.4151], ["C", 0.5, 1.0, 0.4151], ["C", 0.6667, 0.3333, 0.4151], ["C", 0.8333, 0.6667, 0.4151], ["C", 0.8333, 0.1667, 0.4151], ["Si", 1.0, 0.5, 0.3742], ["Si", 0.1667, 0.8333, 0.3742], ["Si", 0.0, 0.0, 0.3742], ["Si", 0.1667, 0.3333, 0.3742], ["Si", 0.3333, 0.6667, 0.3742], ["Si", 0.3333, 0.1667, 0.3742], ["Si", 0.5, 0.5, 0.3742], ["Si", 0.6667, 0.8333, 0.3742], ["Si", 0.5, 1.0, 0.3742], ["Si", 0.6667, 0.3333, 0.3742], ["Si", 0.8333, 0.6667, 0.3742], ["Si", 0.8333, 0.1667, 0.3742], ["C", 0.1667, 0.6667, 0.3606], ["C", 0.3333, 0.0, 0.3606], ["C", 0.1667, 0.1667, 0.3606], ["C", 0.3333, 0.5, 0.3606], ["C", 0.5, 0.8333, 0.3606], ["C", 0.5, 0.3333, 0.3606], ["C", 0.6667, 0.6667, 0.3606], ["C", 0.8333, 0.0, 0.3606], ["C", 0.6667, 0.1667, 0.3606], ["C", 0.8333, 0.5, 0.3606], ["C", 0.0, 0.8333, 0.3606], ["C", 0.0, 0.3333, 0.3606], ["H", 0.1667, 0.6667, 0.3375], ["H", 0.3333, 0.0, 0.3375], ["H", 0.1667, 0.1667, 0.3375], ["H", 0.3333, 0.5, 0.3375], ["H", 0.5, 0.8333, 0.3375], ["H", 0.5, 0.3333, 0.3375], ["H", 0.6667, 0.6667, 0.3375], ["H", 0.8333, 0.0, 0.3375], ["H", 0.6667, 0.1667, 0.3375], ["H", 0.8333, 0.5, 0.3375], ["H", 0.0, 0.8333, 0.3375], ["H", 0.0, 0.3333, 0.3375], ["Si", 0.9997, 0.505, 0.0013], ["Si", 0.1672, 0.8369, 0.0011], ["Si", 0.9979, 0.9998, 0.9972], ["Si", 0.1676, 0.3359, 0.0004], ["Si", 0.3282, 0.6706, 0.9982], ["Si", 0.3367, 0.1702, 0.0006], ["Si", 0.5021, 0.5019, 0.9991], ["Si", 0.664, 0.8346, 0.9985], ["Si", 0.5012, 0.0011, 0.0025], ["Si", 0.664, 0.3336, 0.9996], ["Si", 0.8317, 0.6675, 0.9987], ["Si", 0.8342, 0.1735, 1.0], ["C", 0.1652, 0.6697, 0.0144], ["C", 0.3342, 0.0031, 0.0142], ["C", 0.1658, 0.167, 0.0124], ["C", 0.3344, 0.5039, 0.0119], ["C", 0.4975, 0.8322, 0.0136], ["C", 0.5002, 0.3362, 0.0141], ["C", 0.6658, 0.6687, 0.013], ["C", 0.8332, 0.0035, 0.0119], ["C", 0.6675, 0.1695, 0.014], ["C", 0.8311, 0.5004, 0.0132], ["C", 0.9987, 0.8357, 0.013], ["C", 0.0018, 0.3375, 0.0139], ["Si", 0.1665, 0.6672, 0.0546], ["Si", 0.3333, 0.0005, 0.0548], ["Si", 0.166, 0.1663, 0.0538], ["Si", 0.3339, 0.5011, 0.0537], ["Si", 0.4995, 0.8323, 0.0542], ["Si", 0.5003, 0.3342, 0.0544], ["Si", 0.6664, 0.6669, 0.0538], ["Si", 0.8335, 0.0004, 0.0535], ["Si", 0.6672, 0.1674, 0.0546], ["Si", 0.8327, 0.5002, 0.0541], ["Si", 0.9993, 0.8338, 0.0538], ["Si", 0.0004, 0.3339, 0.0545], ["C", 0.1667, 0.5, 0.0678], ["C", 0.3333, 0.8333, 0.0678], ["C", 0.1667, 1.0, 0.0678], ["C", 0.3333, 0.3333, 0.0678], ["C", 0.5, 0.6667, 0.0678], ["C", 0.5, 0.1667, 0.0678], ["C", 0.6667, 0.5, 0.0678], ["C", 0.8333, 0.8333, 0.0678], ["C", 0.6667, 1.0, 0.0678], ["C", 0.8333, 0.3333, 0.0678], ["C", 0.0, 0.6667, 0.0678], ["C", 0.0, 0.1667, 0.0678], ["Si", 0.1667, 0.5, 0.1087], ["Si", 0.3333, 0.8333, 0.1087], ["Si", 0.1667, 1.0, 0.1087], ["Si", 0.3333, 0.3333, 0.1087], ["Si", 0.5, 0.6667, 0.1087], ["Si", 0.5, 0.1667, 0.1087], ["Si", 0.6667, 0.5, 0.1087], ["Si", 0.8333, 0.8333, 0.1087], ["Si", 0.6667, 1.0, 0.1087], ["Si", 0.8333, 0.3333, 0.1087], ["Si", 0.0, 0.6667, 0.1087], ["Si", 0.0, 0.1667, 0.1087], ["C", 0.1667, 0.6667, 0.1223], ["C", 0.3333, 0.0, 0.1223], ["C", 0.1667, 0.1667, 0.1223], ["C", 0.3333, 0.5, 0.1223], ["C", 0.5, 0.8333, 0.1223], ["C", 0.5, 0.3333, 0.1223], ["C", 0.6667, 0.6667, 0.1223], ["C", 0.8333, 0.0, 0.1223], ["C", 0.6667, 0.1667, 0.1223], ["C", 0.8333, 0.5, 0.1223], ["C", 0.0, 0.8333, 0.1223], ["C", 0.0, 0.3333, 0.1223], ["Si", 0.1667, 0.6667, 0.1631], ["Si", 0.3333, 0.0, 0.1631], ["Si", 0.1667, 0.1667, 0.1631], ["Si", 0.3333, 0.5, 0.1631], ["Si", 0.5, 0.8333, 0.1631], ["Si", 0.5, 0.3333, 0.1631], ["Si", 0.6667, 0.6667, 0.1631], ["Si", 0.8333, 0.0, 0.1631], ["Si", 0.6667, 0.1667, 0.1631], ["Si", 0.8333, 0.5, 0.1631], ["Si", 0.0, 0.8333, 0.1631], ["Si", 0.0, 0.3333, 0.1631], ["C", 1.0, 0.5, 0.1766], ["C", 0.1667, 0.8333, 0.1766], ["C", 0.0, 0.0, 0.1766], ["C", 0.1667, 0.3333, 0.1766], ["C", 0.3333, 0.6667, 0.1766], ["C", 0.3333, 0.1667, 0.1766], ["C", 0.5, 0.5, 0.1766], ["C", 0.6667, 0.8333, 0.1766], ["C", 0.5, 1.0, 0.1766], ["C", 0.6667, 0.3333, 0.1766], ["C", 0.8333, 0.6667, 0.1766], ["C", 0.8333, 0.1667, 0.1766], ["Si", 1.0, 0.5, 0.2174], ["Si", 0.1667, 0.8333, 0.2174], ["Si", 0.0, 0.0, 0.2174], ["Si", 0.1667, 0.3333, 0.2174], ["Si", 0.3333, 0.6667, 0.2174], ["Si", 0.3333, 0.1667, 0.2174], ["Si", 0.5, 0.5, 0.2174], ["Si", 0.6667, 0.8333, 0.2174], ["Si", 0.5, 1.0, 0.2174], ["Si", 0.6667, 0.3333, 0.2174], ["Si", 0.8333, 0.6667, 0.2174], ["Si", 0.8333, 0.1667, 0.2174], ["C", 0.1667, 0.6667, 0.2311], ["C", 0.3333, 0.0, 0.2311], ["C", 0.1667, 0.1667, 0.2311], ["C", 0.3333, 0.5, 0.2311], ["C", 0.5, 0.8333, 0.2311], ["C", 0.5, 0.3333, 0.2311], ["C", 0.6667, 0.6667, 0.2311], ["C", 0.8333, 0.0, 0.2311], ["C", 0.6667, 0.1667, 0.2311], ["C", 0.8333, 0.5, 0.2311], ["C", 0.0, 0.8333, 0.2311], ["C", 0.0, 0.3333, 0.2311], ["H", 0.1667, 0.6667, 0.2542], ["H", 0.3333, 0.0, 0.2542], ["H", 0.1667, 0.1667, 0.2542], ["H", 0.3333, 0.5, 0.2542], ["H", 0.5, 0.8333, 0.2542], ["H", 0.5, 0.3333, 0.2542], ["H", 0.6667, 0.6667, 0.2542], ["H", 0.8333, 0.0, 0.2542], ["H", 0.6667, 0.1667, 0.2542], ["H", 0.8333, 0.5, 0.2542], ["H", 0.0, 0.8333, 0.2542], ["H", 0.0, 0.3333, 0.2542], ["O", 0.5834, 0.6146, 0.7257], ["O", 0.032, 0.5718, 0.7498], ["Ta", 0.5176, 0.0115, 0.8293], ["Ta", 0.4824, 0.9288, 0.7036], ["O", 0.7744, 0.273, 0.8836], ["Ta", 0.1548, 0.6914, 0.9365], ["O", 0.157, 0.3361, 0.964], ["O", 0.0351, 0.7795, 0.8511], ["O", 0.143, 0.8777, 0.7606], ["O", 0.0614, 0.0905, 0.7851], ["O", 0.6394, 0.0202, 0.6783], ["Ta", 0.2523, 0.0615, 0.6943], ["O", 0.5146, 0.7341, 0.837], ["O", 0.0294, 0.4878, 0.6255], ["O", 0.2688, 0.5772, 0.8125], ["O", 0.2996, 0.4952, 0.8663], ["O", 0.6685, 0.864, 0.6279], ["O", 0.3424, 0.7648, 0.683], ["O", 0.2066, 0.4047, 0.6727], ["Ta", 0.135, 0.3935, 0.8395], ["O", 0.1207, 0.8665, 0.692], ["O", 0.8262, 0.666, 0.9641], ["O", 0.6502, 0.4365, 0.9074], ["O", 0.3365, 0.8605, 0.8459], ["O", 0.848, 0.208, 0.9647], ["Nd", 0.3528, 0.1016, 0.772], ["O", 0.1502, 0.3103, 0.6247], ["Ta", 0.6446, 0.4859, 0.7388], ["Ta", 0.1456, 0.7073, 0.8392], ["Ta", 0.3203, 0.1979, 0.85], ["O", 0.2617, 0.0606, 0.8212], ["O", 0.3487, 0.1761, 0.9651], ["O", 0.8425, 0.6644, 0.6298], ["Ta", 0.5038, 0.3395, 0.9387], ["O", 0.6454, 0.3242, 0.9647], ["O", 0.3398, 0.6285, 0.763], ["O", 0.89, 0.7487, 0.8004], ["Ta", 0.8171, 0.9829, 0.6563], ["Ta", 0.0575, 0.1536, 0.7498], ["O", 0.1986, 0.1273, 0.73], ["O", 0.3255, 0.183, 0.6258], ["O", 0.9319, 0.1635, 0.6755], ["Ta", 0.4751, 0.6994, 0.7961], ["O", 0.2401, 0.2936, 0.8286], ["Ta", 0.1405, 0.515, 0.775], ["Nd", 0.7702, 0.7758, 0.9297], ["O", 0.1079, 0.3501, 0.7508], ["O", 0.7942, 0.8507, 0.6852], ["Ta", 0.0141, 0.3421, 0.942], ["O", 0.17, 0.8271, 0.6273], ["Ta", 0.7222, 0.815, 0.7352], ["O", 0.6877, 0.0466, 0.8472], ["O", 0.4571, 0.4707, 0.6288], ["O", 0.6663, 0.792, 0.7735], ["Ta", 0.0194, 0.3481, 0.6557], ["Ta", 0.5052, 0.9857, 0.9279], ["Ta", 0.336, 0.8467, 0.6459], ["O", 0.0875, 0.6603, 0.7996], ["Ta", 0.3118, 0.318, 0.6535], ["O", 0.1693, 0.0852, 0.8739], ["Nd", 0.1771, 0.0357, 0.9274], ["O", 0.0559, 0.7655, 0.9169], ["O", 0.097, 0.5085, 0.9173], ["O", 0.7559, 0.5124, 0.7739], ["O", 0.4818, 0.3213, 0.7479], ["O", 0.5608, 0.6662, 0.8997], ["O", 0.66, 0.8338, 0.9637], ["O", 0.9567, 0.9875, 0.6288], ["O", 0.9828, 0.2139, 0.8535], ["O", 0.333, 0.8276, 0.9153], ["O", 0.7483, 0.4444, 0.8385], ["Nd", 0.9753, 0.9504, 0.8367], ["O", 0.5091, 0.0008, 0.9672], ["O", 0.858, 0.9504, 0.8808], ["O", 0.3456, 0.283, 0.9152], ["O", 0.5392, 0.5475, 0.8014], ["O", 0.9662, 0.2083, 0.9122], ["O", 0.3389, 0.6941, 0.6255], ["O", 0.0071, 0.5095, 0.9652], ["O", 0.4924, 0.9916, 0.6247], ["O", 0.4957, 0.4022, 0.8583], ["O", 0.0309, 0.3696, 0.8032], ["O", 0.8744, 0.0212, 0.7359], ["O", 0.073, 0.5259, 0.8559], ["O", 0.1766, 0.8414, 0.9659], ["Ta", 0.5034, 0.5931, 0.8644], ["Ta", 0.6547, 0.3407, 0.8731], ["O", 0.6635, 0.3363, 0.6266], ["O", 0.6653, 1.0, 0.9091], ["O", 0.3912, 0.0232, 0.6712], ["O", 0.4868, 0.884, 0.7966], ["O", 0.5446, 0.1505, 0.8031], ["Ta", 0.7196, 0.5765, 0.8149], ["Nd", 0.9087, 0.6669, 0.6754], ["Nd", 0.6427, 0.2585, 0.6699], ["O", 0.7218, 0.4602, 0.705], ["O", 0.4865, 0.1414, 0.9181], ["O", 0.8452, 0.1807, 0.6277], ["O", 0.9185, 0.4218, 0.6755], ["O", 0.1592, 0.1222, 0.67], ["Ta", 0.8255, 0.106, 0.8812], ["O", 0.4929, 0.1608, 0.8587], ["O", 0.719, 0.6814, 0.8468], ["O", 0.423, 0.2832, 0.6815], ["Ta", 0.9817, 0.7083, 0.7664], ["O", 0.8587, 0.7325, 0.7374], ["O", 0.5722, 0.8628, 0.728], ["O", 0.9995, 0.9964, 0.9617], ["O", 0.4199, 0.0396, 0.7246], ["O", 0.5036, 0.4849, 0.9633], ["O", 0.3038, 0.6754, 0.9638]]}, "structure_after_r2scan": {"lattice_angstrom": [[9.228, 5.328, 0.0], [-9.228, 5.328, 0.0], [0.0, 0.0, 46.316]], "sites_fractional": [["Si", 0.0046, 0.4972, 0.5914], ["Si", 0.1642, 0.8314, 0.5904], ["Si", 0.9941, 0.998, 0.5927], ["Si", 0.1631, 0.328, 0.5894], ["Si", 0.3322, 0.6698, 0.5914], ["Si", 0.3309, 0.1667, 0.5904], ["Si", 0.4949, 0.4959, 0.5931], ["Si", 0.6674, 0.837, 0.5934], ["Si", 0.4983, 0.9994, 0.5904], ["Si", 0.6662, 0.3348, 0.5924], ["Si", 0.8347, 0.6637, 0.5944], ["Si", 0.834, 0.17, 0.5925], ["C", 0.1662, 0.6667, 0.5774], ["C", 0.3316, 0.9996, 0.5778], ["C", 0.1625, 0.1616, 0.5774], ["C", 0.3314, 0.5005, 0.579], ["C", 0.5009, 0.8333, 0.5782], ["C", 0.4993, 0.334, 0.5781], ["C", 0.6654, 0.6657, 0.5813], ["C", 0.8314, 0.0015, 0.5786], ["C", 0.6659, 0.1669, 0.5789], ["C", 0.8357, 0.4996, 0.5791], ["C", 0.9974, 0.8328, 0.5792], ["C", 0.9986, 0.3305, 0.577], ["Si", 0.1663, 0.6664, 0.537], ["Si", 0.3329, 0.0, 0.5371], ["Si", 0.1652, 0.1649, 0.537], ["Si", 0.3333, 0.5006, 0.5376], ["Si", 0.5006, 0.8332, 0.5374], ["Si", 0.5002, 0.3339, 0.5375], ["Si", 0.6664, 0.6662, 0.5386], ["Si", 0.833, 0.0005, 0.5377], ["Si", 0.6669, 0.1667, 0.5377], ["Si", 0.8339, 0.5002, 0.538], ["Si", 0.9992, 0.8331, 0.5379], ["Si", 0.9991, 0.3323, 0.5369], ["C", 0.1667, 0.5, 0.5238], ["C", 0.3333, 0.8333, 0.5238], ["C", 0.1667, 1.0, 0.5238], ["C", 0.3333, 0.3333, 0.5238], ["C", 0.5, 0.6667, 0.5238], ["C", 0.5, 0.1667, 0.5238], ["C", 0.6667, 0.5, 0.5238], ["C", 0.8333, 0.8333, 0.5238], ["C", 0.6667, 1.0, 0.5238], ["C", 0.8333, 0.3333, 0.5238], ["C", 0.0, 0.6667, 0.5238], ["C", 0.0, 0.1667, 0.5238], ["Si", 0.1667, 0.5, 0.483], ["Si", 0.3333, 0.8333, 0.483], ["Si", 0.1667, 1.0, 0.483], ["Si", 0.3333, 0.3333, 0.483], ["Si", 0.5, 0.6667, 0.483], ["Si", 0.5, 0.1667, 0.483], ["Si", 0.6667, 0.5, 0.483], ["Si", 0.8333, 0.8333, 0.483], ["Si", 0.6667, 1.0, 0.483], ["Si", 0.8333, 0.3333, 0.483], ["Si", 0.0, 0.6667, 0.483], ["Si", 0.0, 0.1667, 0.483], ["C", 0.1667, 0.6667, 0.4693], ["C", 0.3333, 0.0, 0.4693], ["C", 0.1667, 0.1667, 0.4693], ["C", 0.3333, 0.5, 0.4693], ["C", 0.5, 0.8333, 0.4693], ["C", 0.5, 0.3333, 0.4693], ["C", 0.6667, 0.6667, 0.4693], ["C", 0.8333, 0.0, 0.4693], ["C", 0.6667, 0.1667, 0.4693], ["C", 0.8333, 0.5, 0.4693], ["C", 0.0, 0.8333, 0.4693], ["C", 0.0, 0.3333, 0.4693], ["Si", 0.1667, 0.6667, 0.4286], ["Si", 0.3333, 0.0, 0.4286], ["Si", 0.1667, 0.1667, 0.4286], ["Si", 0.3333, 0.5, 0.4286], ["Si", 0.5, 0.8333, 0.4286], ["Si", 0.5, 0.3333, 0.4286], ["Si", 0.6667, 0.6667, 0.4286], ["Si", 0.8333, 0.0, 0.4286], ["Si", 0.6667, 0.1667, 0.4286], ["Si", 0.8333, 0.5, 0.4286], ["Si", 0.0, 0.8333, 0.4286], ["Si", 0.0, 0.3333, 0.4286], ["C", 1.0, 0.5, 0.4151], ["C", 0.1667, 0.8333, 0.4151], ["C", 0.0, 0.0, 0.4151], ["C", 0.1667, 0.3333, 0.4151], ["C", 0.3333, 0.6667, 0.4151], ["C", 0.3333, 0.1667, 0.4151], ["C", 0.5, 0.5, 0.4151], ["C", 0.6667, 0.8333, 0.4151], ["C", 0.5, 1.0, 0.4151], ["C", 0.6667, 0.3333, 0.4151], ["C", 0.8333, 0.6667, 0.4151], ["C", 0.8333, 0.1667, 0.4151], ["Si", 1.0, 0.5, 0.3742], ["Si", 0.1667, 0.8333, 0.3742], ["Si", 0.0, 0.0, 0.3742], ["Si", 0.1667, 0.3333, 0.3742], ["Si", 0.3333, 0.6667, 0.3742], ["Si", 0.3333, 0.1667, 0.3742], ["Si", 0.5, 0.5, 0.3742], ["Si", 0.6667, 0.8333, 0.3742], ["Si", 0.5, 1.0, 0.3742], ["Si", 0.6667, 0.3333, 0.3742], ["Si", 0.8333, 0.6667, 0.3742], ["Si", 0.8333, 0.1667, 0.3742], ["C", 0.1667, 0.6667, 0.3606], ["C", 0.3333, 0.0, 0.3606], ["C", 0.1667, 0.1667, 0.3606], ["C", 0.3333, 0.5, 0.3606], ["C", 0.5, 0.8333, 0.3606], ["C", 0.5, 0.3333, 0.3606], ["C", 0.6667, 0.6667, 0.3606], ["C", 0.8333, 0.0, 0.3606], ["C", 0.6667, 0.1667, 0.3606], ["C", 0.8333, 0.5, 0.3606], ["C", 0.0, 0.8333, 0.3606], ["C", 0.0, 0.3333, 0.3606], ["H", 0.1667, 0.6667, 0.3375], ["H", 0.3333, 0.0, 0.3375], ["H", 0.1667, 0.1667, 0.3375], ["H", 0.3333, 0.5, 0.3375], ["H", 0.5, 0.8333, 0.3375], ["H", 0.5, 0.3333, 0.3375], ["H", 0.6667, 0.6667, 0.3375], ["H", 0.8333, 0.0, 0.3375], ["H", 0.6667, 0.1667, 0.3375], ["H", 0.8333, 0.5, 0.3375], ["H", 0.0, 0.8333, 0.3375], ["H", 0.0, 0.3333, 0.3375], ["Si", 0.0015, 0.504, 0.0003], ["Si", 0.1681, 0.8342, 0.001], ["Si", 0.9991, 0.9977, 0.997], ["Si", 0.1673, 0.3351, 0.0005], ["Si", 0.3304, 0.6691, 0.9997], ["Si", 0.3378, 0.169, 0.0005], ["Si", 0.5018, 0.4995, 0.9989], ["Si", 0.6611, 0.8378, 0.998], ["Si", 0.5001, 0.0017, 0.0026], ["Si", 0.6662, 0.3324, 0.0008], ["Si", 0.8324, 0.668, 0.9982], ["Si", 0.8355, 0.1729, 0.9994], ["C", 0.1658, 0.6677, 0.0145], ["C", 0.3335, 0.0021, 0.0143], ["C", 0.1665, 0.1664, 0.0119], ["C", 0.3352, 0.5018, 0.0122], ["C", 0.4978, 0.8334, 0.014], ["C", 0.5012, 0.3355, 0.0142], ["C", 0.6652, 0.6702, 0.0117], ["C", 0.8334, 0.0022, 0.0113], ["C", 0.6689, 0.1682, 0.0142], ["C", 0.8331, 0.5012, 0.0128], ["C", 0.9997, 0.8342, 0.0128], ["C", 0.0017, 0.3364, 0.0137], ["Si", 0.1662, 0.6667, 0.0547], ["Si", 0.333, 0.0003, 0.0548], ["Si", 0.1662, 0.1659, 0.0537], ["Si", 0.334, 0.5004, 0.0538], ["Si", 0.4996, 0.8327, 0.0545], ["Si", 0.5002, 0.3339, 0.0546], ["Si", 0.6661, 0.6674, 0.0534], ["Si", 0.8334, 0.0001, 0.0533], ["Si", 0.6676, 0.167, 0.0547], ["Si", 0.8335, 0.5006, 0.0539], ["Si", 0.9995, 0.8334, 0.0537], ["Si", 0.0001, 0.3338, 0.0544], ["C", 0.1667, 0.5, 0.0678], ["C", 0.3333, 0.8333, 0.0678], ["C", 0.1667, 1.0, 0.0678], ["C", 0.3333, 0.3333, 0.0678], ["C", 0.5, 0.6667, 0.0678], ["C", 0.5, 0.1667, 0.0678], ["C", 0.6667, 0.5, 0.0678], ["C", 0.8333, 0.8333, 0.0678], ["C", 0.6667, 1.0, 0.0678], ["C", 0.8333, 0.3333, 0.0678], ["C", 0.0, 0.6667, 0.0678], ["C", 0.0, 0.1667, 0.0678], ["Si", 0.1667, 0.5, 0.1087], ["Si", 0.3333, 0.8333, 0.1087], ["Si", 0.1667, 1.0, 0.1087], ["Si", 0.3333, 0.3333, 0.1087], ["Si", 0.5, 0.6667, 0.1087], ["Si", 0.5, 0.1667, 0.1087], ["Si", 0.6667, 0.5, 0.1087], ["Si", 0.8333, 0.8333, 0.1087], ["Si", 0.6667, 1.0, 0.1087], ["Si", 0.8333, 0.3333, 0.1087], ["Si", 0.0, 0.6667, 0.1087], ["Si", 0.0, 0.1667, 0.1087], ["C", 0.1667, 0.6667, 0.1223], ["C", 0.3333, 0.0, 0.1223], ["C", 0.1667, 0.1667, 0.1223], ["C", 0.3333, 0.5, 0.1223], ["C", 0.5, 0.8333, 0.1223], ["C", 0.5, 0.3333, 0.1223], ["C", 0.6667, 0.6667, 0.1223], ["C", 0.8333, 0.0, 0.1223], ["C", 0.6667, 0.1667, 0.1223], ["C", 0.8333, 0.5, 0.1223], ["C", 0.0, 0.8333, 0.1223], ["C", 0.0, 0.3333, 0.1223], ["Si", 0.1667, 0.6667, 0.1631], ["Si", 0.3333, 0.0, 0.1631], ["Si", 0.1667, 0.1667, 0.1631], ["Si", 0.3333, 0.5, 0.1631], ["Si", 0.5, 0.8333, 0.1631], ["Si", 0.5, 0.3333, 0.1631], ["Si", 0.6667, 0.6667, 0.1631], ["Si", 0.8333, 0.0, 0.1631], ["Si", 0.6667, 0.1667, 0.1631], ["Si", 0.8333, 0.5, 0.1631], ["Si", 0.0, 0.8333, 0.1631], ["Si", 0.0, 0.3333, 0.1631], ["C", 1.0, 0.5, 0.1766], ["C", 0.1667, 0.8333, 0.1766], ["C", 0.0, 0.0, 0.1766], ["C", 0.1667, 0.3333, 0.1766], ["C", 0.3333, 0.6667, 0.1766], ["C", 0.3333, 0.1667, 0.1766], ["C", 0.5, 0.5, 0.1766], ["C", 0.6667, 0.8333, 0.1766], ["C", 0.5, 1.0, 0.1766], ["C", 0.6667, 0.3333, 0.1766], ["C", 0.8333, 0.6667, 0.1766], ["C", 0.8333, 0.1667, 0.1766], ["Si", 1.0, 0.5, 0.2174], ["Si", 0.1667, 0.8333, 0.2174], ["Si", 0.0, 0.0, 0.2174], ["Si", 0.1667, 0.3333, 0.2174], ["Si", 0.3333, 0.6667, 0.2174], ["Si", 0.3333, 0.1667, 0.2174], ["Si", 0.5, 0.5, 0.2174], ["Si", 0.6667, 0.8333, 0.2174], ["Si", 0.5, 1.0, 0.2174], ["Si", 0.6667, 0.3333, 0.2174], ["Si", 0.8333, 0.6667, 0.2174], ["Si", 0.8333, 0.1667, 0.2174], ["C", 0.1667, 0.6667, 0.2311], ["C", 0.3333, 0.0, 0.2311], ["C", 0.1667, 0.1667, 0.2311], ["C", 0.3333, 0.5, 0.2311], ["C", 0.5, 0.8333, 0.2311], ["C", 0.5, 0.3333, 0.2311], ["C", 0.6667, 0.6667, 0.2311], ["C", 0.8333, 0.0, 0.2311], ["C", 0.6667, 0.1667, 0.2311], ["C", 0.8333, 0.5, 0.2311], ["C", 0.0, 0.8333, 0.2311], ["C", 0.0, 0.3333, 0.2311], ["H", 0.1667, 0.6667, 0.2542], ["H", 0.3333, 0.0, 0.2542], ["H", 0.1667, 0.1667, 0.2542], ["H", 0.3333, 0.5, 0.2542], ["H", 0.5, 0.8333, 0.2542], ["H", 0.5, 0.3333, 0.2542], ["H", 0.6667, 0.6667, 0.2542], ["H", 0.8333, 0.0, 0.2542], ["H", 0.6667, 0.1667, 0.2542], ["H", 0.8333, 0.5, 0.2542], ["H", 0.0, 0.8333, 0.2542], ["H", 0.0, 0.3333, 0.2542], ["O", 0.6185, 0.5745, 0.7222], ["O", 0.0731, 0.5399, 0.7499], ["Ta", 0.5567, 0.9724, 0.8291], ["Ta", 0.5115, 0.9052, 0.7051], ["O", 0.8263, 0.2521, 0.8882], ["Ta", 0.1789, 0.6893, 0.9366], ["O", 0.1582, 0.3369, 0.9642], ["O", 0.0786, 0.7204, 0.8534], ["O", 0.1624, 0.8411, 0.7617], ["O", 0.1341, 0.0831, 0.7834], ["O", 0.6711, 0.0047, 0.6789], ["Ta", 0.2804, 0.063, 0.6905], ["O", 0.5625, 0.6907, 0.8385], ["O", 0.0333, 0.4874, 0.6258], ["O", 0.3108, 0.5457, 0.8137], ["O", 0.344, 0.4565, 0.8663], ["O", 0.679, 0.8604, 0.6289], ["O", 0.3633, 0.7559, 0.6836], ["O", 0.2212, 0.4008, 0.6727], ["Ta", 0.1807, 0.3498, 0.8387], ["O", 0.1734, 0.8573, 0.6798], ["O", 0.8251, 0.6679, 0.9636], ["O", 0.678, 0.4082, 0.9098], ["O", 0.3801, 0.8166, 0.8445], ["O", 0.8503, 0.2026, 0.9637], ["Nd", 0.3657, 0.0643, 0.7729], ["O", 0.1567, 0.3082, 0.6247], ["Ta", 0.6704, 0.4442, 0.739], ["Ta", 0.1912, 0.6561, 0.8384], ["Ta", 0.3506, 0.1442, 0.8515], ["O", 0.2788, 0.0057, 0.823], ["O", 0.3558, 0.1752, 0.9649], ["O", 0.847, 0.6624, 0.6294], ["Ta", 0.5227, 0.339, 0.9397], ["O", 0.6518, 0.319, 0.9658], ["O", 0.3822, 0.5833, 0.7641], ["O", 0.9293, 0.6985, 0.8031], ["Ta", 0.8286, 0.9705, 0.6575], ["Ta", 0.0931, 0.1234, 0.7489], ["O", 0.2299, 0.0902, 0.7285], ["O", 0.3237, 0.1753, 0.6255], ["O", 0.9478, 0.1601, 0.6743], ["Ta", 0.5203, 0.6562, 0.7972], ["O", 0.2896, 0.2559, 0.8294], ["Ta", 0.1825, 0.481, 0.7745], ["Nd", 0.7784, 0.7897, 0.9306], ["O", 0.1377, 0.3174, 0.7484], ["O", 0.8241, 0.8361, 0.685], ["Ta", 0.0179, 0.3328, 0.9401], ["O", 0.1718, 0.8256, 0.6263], ["Ta", 0.7501, 0.7743, 0.7325], ["O", 0.7305, 0.0256, 0.8492], ["O", 0.463, 0.4694, 0.6288], ["O", 0.6952, 0.7354, 0.7713], ["Ta", 0.0348, 0.3458, 0.6553], ["Ta", 0.5509, 0.9629, 0.9317], ["Ta", 0.3293, 0.8445, 0.6493], ["O", 0.1244, 0.6156, 0.7994], ["Ta", 0.3233, 0.3157, 0.6525], ["O", 0.1966, 0.0371, 0.8756], ["Nd", 0.1816, 0.0198, 0.929], ["O", 0.0924, 0.7731, 0.9156], ["O", 0.1151, 0.5053, 0.9173], ["O", 0.7882, 0.4712, 0.7745], ["O", 0.5025, 0.2916, 0.7512], ["O", 0.596, 0.6205, 0.9014], ["O", 0.6471, 0.8506, 0.9623], ["O", 0.9675, 0.99, 0.6284], ["O", 0.0262, 0.1757, 0.8545], ["O", 0.3705, 0.8222, 0.9179], ["O", 0.7688, 0.3833, 0.842], ["Nd", 0.003, 0.8762, 0.8443], ["O", 0.5031, 0.0053, 0.9675], ["O", 0.9015, 0.9244, 0.8859], ["O", 0.3798, 0.2421, 0.9124], ["O", 0.5789, 0.5028, 0.8055], ["O", 0.0066, 0.1925, 0.9141], ["O", 0.3352, 0.6969, 0.6269], ["O", 0.0162, 0.5084, 0.9643], ["O", 0.4835, 0.9901, 0.6262], ["O", 0.5286, 0.3514, 0.861], ["O", 0.0809, 0.3291, 0.8023], ["O", 0.9073, 0.9755, 0.7395], ["O", 0.1151, 0.4768, 0.8559], ["O", 0.1801, 0.8349, 0.9658], ["Ta", 0.5462, 0.5466, 0.8654], ["Ta", 0.6726, 0.2832, 0.88], ["O", 0.6655, 0.3379, 0.6272], ["O", 0.7069, 0.9682, 0.91], ["O", 0.4383, 0.0254, 0.6765], ["O", 0.5514, 0.8473, 0.7983], ["O", 0.5568, 0.0981, 0.8027], ["Ta", 0.7574, 0.519, 0.8172], ["Nd", 0.9337, 0.6525, 0.671], ["Nd", 0.6731, 0.2331, 0.6662], ["O", 0.7249, 0.3926, 0.7059], ["O", 0.5686, 0.1298, 0.9149], ["O", 0.8463, 0.1857, 0.6287], ["O", 0.9426, 0.4275, 0.6757], ["O", 0.1679, 0.1158, 0.671], ["Ta", 0.8682, 0.0847, 0.8822], ["O", 0.5194, 0.1089, 0.8597], ["O", 0.7661, 0.636, 0.8488], ["O", 0.4332, 0.2671, 0.6794], ["Ta", 0.0084, 0.6646, 0.7665], ["O", 0.8876, 0.6832, 0.7355], ["O", 0.6041, 0.8226, 0.7252], ["O", 0.9995, 0.9892, 0.9615], ["O", 0.4547, 0.9943, 0.7318], ["O", 0.5039, 0.4787, 0.9626], ["O", 0.3151, 0.6731, 0.9651]]}, "definitions": "The barrier for holes is the channel's valence edge less the insulator's, and that for electrons is the insulator's conduction edge less the channel's. By our own rule, the glass's valence edge passes over one filled level for every 20 anions, which in oxides usually puts it 0.2 to 0.7 eV under the highest, and with nitrogen can put it further. Its conduction edge passes over up to as many empty levels that are spread over fewer than ten atoms.", "run_times": ["r²SCAN and HSE06 on the channel's crystal in our DFT code (8 atoms): 8 s on 16 vCPUs (Intel Xeon).", "melt, quench and vibrations of the glass with PET-MAD, 6 runs (99 atoms): 1,035 to 1,217 s each on 4 vCPUs (Intel Xeon).", "r²SCAN relaxation of the glass in our DFT code, 6 runs (99 atoms): 221 to 870 s each on 16 vCPUs (AMD EPYC, Intel Xeon).", "levels of the glass in our DFT code, once with HSE06 and twice with dielectric-dependent PBE0, 6 runs (99 atoms): 238 to 509 s each on 16 vCPUs (AMD EPYC, Intel Xeon).", "melt and quench of the insulator on the channel with PET-MAD, 10 runs (279 atoms): 1,312 to 2,189 s each on 16 vCPUs (AMD EPYC).", "r²SCAN relaxation of the stack in our DFT code, 10 runs (375 atoms): 216 to 638 s each on 16 vCPUs (AMD EPYC, Intel Xeon)."]}